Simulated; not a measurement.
{"formula": "FeNi2Pt9", "space_group": "P4/mmm", "property": "magnetic ground state among collinear orders", "method": {"name": "r²SCAN", "program": "dft", "known_error": "On metals of V to Ni other than oxides and halides in our tests, it told rightly whether a magnet has a net moment or is an antiferromagnet in 82 of 96, made strong magnets' net moments 14% too large on average, and gave moments to 13 of 22 that have no magnetic order. Its competing phases and elements may have used any of our builds. Put on one zero, their energies agreed within 0.13 meV per atom in nine of ten, but about one magnetic run in fifty ended in another state."}, "notes": ["The moments are spins alone, and a site's is that within a sphere whose radius is about 0.4 of its atom's shortest bond.", "A label such as Pt1 counts that element's sites, in the structure's order.", "The values with spin–orbit coupling rest on a further run, with no atom moved and the spins started along c. All the others leave it out.", "Moments that are too large can reverse the polarisation's sign, as they do in iron.", "r²SCAN puts the magnetic metals Cr, Fe and Co too low in energy beside many of their compounds, so one that has been made can seem unstable, most of all where that element is among its competing phases.", "In our tests r²SCAN made most magnetic metals' net moments too large, a few by over half. A weak moment can be several times too large, and even a large one may not be real."], "caution": "Some of these results are doubtful; see the notes after them.", "structure": {"cell": {"a": 3.865, "c": 11.579}, "sites": [["Fe", "1a", 0, 0, 0], ["Ni", "2g", 0, 0, 0.3371], ["Pt", "1c", 0.5, 0.5, 0], ["Pt", "2e", 0, 0.5, 0.5], ["Pt", "2h", 0.5, 0.5, 0.3332], ["Pt", "4i", 0, 0.5, 0.1667]], "relaxed_in": "r²SCAN", "starting_structure": "a calculated one from the Alexandria database"}, "values": {"magnetic_order": "ferromagnetic", "kind_of_order_is_decided_in_this_method": true, "net_moment_μB_per_formula_unit": 8.13, "magnetisation_T": 0.55, "site_moments_μB": {"Fe": 3.54, "Ni": 0.99, "Pt1": 0.36, "Pt2": 0.29, "Pt3": 0.31, "Pt4": 0.34}, "spin_polarisation_at_fermi_level_percent": -30, "with_spin_orbit": {"sizes_of_spin_moments_μB": {"Fe": 3.53, "Ni": 0.96, "Pt": 0.28}, "net_spin_moment_μB_per_formula_unit": 7.71}, "without_it_on_the_same_k_points": {"sizes_of_spin_moments_μB": {"Fe": 3.56, "Ni": 1.02, "Pt": 0.3}, "net_spin_moment_μB_per_formula_unit": 8.02}, "list_of_orders": [{"order": "parallel spins", "energy_meV_per_magnetic_atom": 0}, {"order": "spins opposed in none of the Fe–Fe pairs at 3.86 Å and half at 11.59 Å", "energy_meV_per_magnetic_atom": 13.3}, {"order": "spins opposed in half of the Fe–Fe pairs at 3.86 Å and none at 11.59 Å", "energy_meV_per_magnetic_atom": 34}, {"order": "spins opposed in half of the Fe–Fe pairs at 3.86 Å and all at 11.59 Å", "energy_meV_per_magnetic_atom": 35}, {"order": "spins opposed in all of the Fe–Fe pairs at 3.86 Å and all at 11.59 Å", "energy_meV_per_magnetic_atom": 40}]}, "ground_state": {"method": "r²SCAN", "program": "dft", "energy_above_hull_meV_per_atom": 20}, "notes_on_the_results": {"notes": ["By their coarse meshes of k-points, the list's energies can be several meV off.", "The polarisation is averaged over about 0.1 eV, and is negative since it favours the minority spin.", "This is the lowest state found from nine collinear starts. The list's distances and energies, per Fe or Ni atom, are from rougher runs with fewer k-points, on the structure relaxed from parallel spins. With the two compared states relaxed and with the full k-points, the best other state of short period (spins opposed in half of the pairs at 3.86 Å and none at 11.59 Å) lies 31 meV per Fe or Ni atom higher. An order that turns over less often, as with two layers up and two down, or unevenly, as with one spin in four, lies closer to parallel spins, at +16.9 meV per Fe or Ni atom with the full k-points, but isn't counted as the best other state. The list leaves out further states, from +35 up."]}}